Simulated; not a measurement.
{"formula": "Zr3Ni4Bi4", "space_group": "I-42m", "property": "Pockels effect", "method": {"name": "r²SCAN perturbation theory for χ⁽²⁾, the Raman tensors, the Born charges and the vibrations at Γ, in a clamped cell at 0 K and at low optical frequency", "program": "The DFT code, with our own scripts for combining those by Veithen, Gonze and Ghosez's formula", "known_error": "In our tests on three crystals whose gaps in r²SCAN are under 1.5 eV, CdSe's r was 0.9 times the measured one, GaAs's 1.4 times, and CuCl's had the wrong sign."}, "notes": ["r is in Voigt's notation, with x, y and z along a, b and c. Symmetry gives the entries that aren't listed, and all change sign in the inverted crystal.", "Each largest value is over all polarisations of the light and directions of the field. The field's sense, which isn't given, is the one that makes r positive, and its parts' signs follow that.", "A field E changes the refractive index n by −n³rE/2.", "If spin–orbit coupling, which this response leaves out, makes the real gap narrower than r²SCAN's is without it, the electrons' response is probably larger, and if it closes or inverts the gap these values don't hold.", "The tests that give the known error had no compound of Bi."], "caution": "The crystal's structure or ground state is in some doubt; see the notes after the results.", "values": {"largest_r_pm_per_V": 2.25, "largest_n3r_pm_per_V": 206, "largest_n3r_over_the_permittivity_along_the_field_pm_per_V": 8.41, "of_the_largest_r": {"light_polarised": "at θ = 53° from z and φ = 45° from x", "field": "at θ = 58° from z and φ = 45° from x", "electrons_part_pm_per_V": 2.85, "ions_part_pm_per_V": -0.6, "clamped_permittivity_along_the_field": 24.6, "vibrations_that_give_most": [{"frequency_cm-1": 222, "part_pm_per_V": -0.25, "kinetic_energy": "58% on Ni and 36% on Zr"}, {"frequency_cm-1": 219, "part_pm_per_V": -0.15, "kinetic_energy": "51% on Ni and 44% on Zr"}, {"frequency_cm-1": 207, "part_pm_per_V": -0.11, "kinetic_energy": "48% on Zr, 40% on Ni and 12% on Bi"}]}, "r_pm_per_V": {"r41": 1.99, "r63": 1.88}, "electrons_parts_pm_per_V": {"r41": 2.49, "r63": 2.43}, "ions_parts_pm_per_V": {"r41": -0.5, "r63": -0.55}, "refractive_indices_for_light_polarised": {"across c": 4.529, "along c": 4.47}}, "structure": {"cell": {"a": 6.205, "c": 12.228}, "sites": [["Zr", "2a", 0, 0, 0], ["Zr", "4d", 0, 0.5, 0.25], ["Ni", "8i", 0.2345, 0.2345, 0.1301], ["Bi", "4c", 0, 0.5, 0], ["Bi", "4e", 0, 0, 0.2682]], "relaxed_in": "r²SCAN", "starting_structure": "a calculated one from the Open Quantum Materials Database"}, "ground_state": {"method": "r²SCAN", "program": "dft", "energy_above_hull_meV_per_atom": 0, "magnetic_order": "none"}, "notes_on_the_results": {"notes": ["The electrons' response keeps r²SCAN's own gap, which is about 0.6 eV on its k-mesh, though a mesh can miss the band edges. The cell is clamped, as above its acoustic resonances, so the part that a piezoelectric strain adds is left out.", "The product n³r is largest for about the same light and field as r.", "The ratio of n³r to the clamped permittivity along the field is largest for about the same light and field as r.", "The remaining notes are on the crystal's structure and ground state.", "Spin–orbit coupling narrows the gap in r²SCAN little, if at all. In our tests on such compounds of Pb, Bi or Po, that gap was typically 20 to 30% narrower than HSE06's, which may itself be too wide."]}, "run_times": {"this_property": ["r²SCAN DFPT Raman tensors and χ⁽²⁾ with their ground state (11 atoms, 4×4×4 k-mesh, 6×6×6 k-mesh for the density and further k-points of its own for the field's response): 6.8 min on 16 vCPUs (Intel Xeon).", "r²SCAN DFPT Γ-point phonons, permittivity and Born charges with their ground state (11 atoms, 5×5×5 k-mesh, further k-points of its own for the field's response): 2.0 min on 16 vCPUs (Intel Xeon).", "Together these used 2.4 vCPU-hours."]}}